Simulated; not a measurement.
{"formula": "GeSi15", "space_group": "P-1", "property": "relaxed structure and formation energy", "method": {"name": "r²SCAN", "program": "dft", "known_error": "On alloys and other crystals with few anions or none in our tests, it missed measured formation enthalpies by 0.05 eV per atom and volumes by 1.5% on average. Its competing phases and elements may have used one too. Put on one zero, their energies agreed within 0.13 meV per atom in nine of ten, but about one magnetic run in fifty ended in another state."}, "notes": ["A learned potential took the relaxation's first steps, and DFT finished it. No distortion of lower symmetry was looked for, except any that an order of spins or orbitals brings, so the crystal may be unstable against one.", "The hull is built from a list of measured and predicted phases of these elements, in the same method. Most of those were relaxed by a learned potential and then loosely by DFT, which in a few left the potential's cell as it was.", "A label such as Si1 counts that element's sites, in the structure's order.", "The formation energy is relative to diamond Ge and diamond Si.", "Our list of phases has no other structure of this formula, so none was compared."], "caution": "Some of these results are doubtful; see the notes after them.", "values": {"formation_energy_eV_per_atom": 0.002, "energy_above_hull_meV_per_atom": 2, "cohesive_energy_eV_per_atom": 4.62, "band_gap_eV": 0.76, "density_g_per_cm3": 2.52, "volume_Å3_per_atom": 20.31, "magnetic_order": "none", "dimensions_of_bonding": 3, "is_polar": false, "nearest_neighbours_Å": {"Si–Si": 2.35, "Ge–Si": 2.39}, "neighbours": {"Ge": "3 Si at 2.39 Å and 1 Ge at 2.44 Å", "Si1, Si2 and Si15": "3 Si at 2.35 to 2.36 Å and 1 Ge at 2.39 Å", "Si3, Si4, Si5, Si6, Si7, Si8, Si9, Si10, Si11, Si12, Si13 and Si14": "4 Si at 2.35 to 2.36 Å [tetrahedron]"}, "lowest_mixture_of_other_formulas": [{"formula": "Si", "share_of_atoms": 0.938}, {"formula": "Ge", "share_of_atoms": 0.062}], "energy_above_that_mixture_meV_per_atom": 2}, "structure": {"cell": {"a": 8.628, "b": 9.451, "c": 9.451, "alpha": 70.53, "beta": 68.59, "gamma": 68.58}, "sites": [["Ge", "2i", 0.1288, 0.4033, 0.0324], ["Si", "2i", 0.1255, 0.1518, 0.0313], ["Si", "2i", 0.1255, 0.4058, 0.2857], ["Si", "2i", 0.1242, 0.657, 0.2814], ["Si", "2i", 0.1247, 0.9062, 0.5314], ["Si", "2i", 0.1262, 0.1561, 0.7804], ["Si", "2i", 0.1254, 0.6566, 0.5306], ["Si", "2i", 0.1254, 0.9069, 0.7806], ["Si", "2i", 0.3741, 0.7181, 0.094], ["Si", "2i", 0.3739, 0.9688, 0.3436], ["Si", "2i", 0.3753, 0.4688, 0.5934], ["Si", "2i", 0.3755, 0.7197, 0.8431], ["Si", "2i", 0.3754, 0.2176, 0.3454], ["Si", "2i", 0.3764, 0.2183, 0.5944], ["Si", "2i", 0.3756, 0.9673, 0.0938], ["Si", "2i", 0.3791, 0.47, 0.841]], "relaxed_in": "r²SCAN", "before_relaxation": {"source": "a calculated one from the Open Quantum Materials Database", "space_group": "P-1", "cell": {"a": 8.664, "b": 9.492, "c": 9.492, "alpha": 70.52, "beta": 68.59, "gamma": 68.57}, "sites": [["Ge", "2i", 0.1294, 0.4029, 0.0324], ["Si", "2i", 0.1255, 0.1509, 0.0313], ["Si", "2i", 0.1255, 0.4059, 0.2864], ["Si", "2i", 0.1246, 0.6573, 0.2814], ["Si", "2i", 0.1248, 0.9062, 0.5313], ["Si", "2i", 0.1257, 0.1561, 0.7801], ["Si", "2i", 0.1257, 0.6567, 0.5304], ["Si", "2i", 0.1257, 0.9068, 0.7804], ["Si", "2i", 0.374, 0.7185, 0.0941], ["Si", "2i", 0.3745, 0.9687, 0.3438], ["Si", "2i", 0.3753, 0.4687, 0.5931], ["Si", "2i", 0.3755, 0.7196, 0.8434], ["Si", "2i", 0.3757, 0.2177, 0.3451], ["Si", "2i", 0.3758, 0.2183, 0.5942], ["Si", "2i", 0.3758, 0.9673, 0.094], ["Si", "2i", 0.3801, 0.4699, 0.8403]]}}, "notes_on_the_results": {"notes": ["No moments survive from a start with parallel spins.", "Whether the band gap is direct is left open, since the calculated cell is nearly 16 copies of a smaller one, whose bands it folds together.", "At its size, the gap in r²SCAN is typically 20 to 40% too narrow, by our tests, and can be under half the real one."]}, "run_times": {"relaxation_and_ground_state": ["The learned potential PET-MAD, first guess at the structure, which DFT may not use (32 atoms): 13 s on 4 vCPUs (AMD EPYC).", "r²SCAN single point, 2 runs (32 atoms): 17 s (3×3×3 k-mesh, spin-polarised) and 18 s (80 k-points) on 16 vCPUs (AMD EPYC).", "r²SCAN relaxation (32 atoms, 36 k-points, 4 steps): 17 s on 16 vCPUs (AMD EPYC).", "r²SCAN single point with band energies, 5 runs (32 atoms, 36 k-points): from 10 s (bands at 15 k-points) to 35 s (bands at 155 k-points) on 16 vCPUs (AMD EPYC), summing to 1.7 min.", "Together these used 42 vCPU-minutes."]}}